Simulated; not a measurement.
{"formula": "Y6IrGe2", "space_group": "P-62m", "property": "electric field gradients and quadrupole couplings", "method": {"name": "r²SCAN", "program": "dft", "known_error": "These runs use the DFT code's usual PAW data, as the ground state did."}, "notes": ["The gradients are for atoms at rest. Vzz is the tensor's principal value of largest size. A coupling is the size of eQVzz/h, for the isotope's tabulated quadrupole moment Q (Stone, IAEA, INDC(NDS)-0833, 2021). A site's number counts its element's sites in the structure's order.", "Spin–orbit coupling is left out, which can move the gradients at and beside Ir. In our tests it moved some heavy elements' by next to nothing, and Bi's in Bi₂Se₃ by over half.", "The gradients are those of the magnetic state, whose order, uneven filling of the orbitals or slight distortion can give a site a gradient or an asymmetry that the structure's symmetry forbids. Where it makes a site's atoms differ, the largest is given. An NQR line leaves out the hyperfine field of that order, which would split it.", "The remaining notes are on the crystal's structure and ground state.", "r²SCAN can give a metal moments that are too large, or that the real one lacks, and can choose the wrong order."], "caution": "Some of these results are doubtful; see the notes after them.", "values": {"sites": {"Y1": {"Vzz_1e21_V_per_m2": 1.24, "asymmetry": 0.51}, "Y2": {"Vzz_1e21_V_per_m2": 5.02, "asymmetry": 0.33}, "Ir": {"Vzz_1e21_V_per_m2": 14.2, "asymmetry": 0.0, "Vzz_axis": "along c", "isotope": "191Ir", "quadrupole_coupling_size_MHz": 280, "highest_NQR_line_MHz": 140}, "Ge": {"Vzz_1e21_V_per_m2": 1.85, "asymmetry": 0.0, "isotope": "73Ge", "quadrupole_coupling_size_MHz": 8.77, "highest_NQR_line_MHz": 1.46}}}, "structure": {"cell": {"a": 7.855, "c": 4.281}, "sites": [["Y", "3f", 0.4039, 0, 0], ["Y", "3g", 0.7476, 0, 0.5], ["Ir", "1a", 0, 0, 0], ["Ge", "2d", "1/3", "2/3", 0.5]], "relaxed_in": "r²SCAN", "starting_structure": "a calculated one from the Open Quantum Materials Database"}, "ground_state": {"method": "r²SCAN", "program": "dft", "energy_above_hull_meV_per_atom": 62, "magnetic_order": "ferromagnetic"}, "notes_on_the_results": {"notes": ["By Löwdin's projections in the DFT code, Ir's d orbitals hold 8.04 electrons, and dxy + dx²−y² − (dxz + dyz)/2 − dz² is −0.01, with z along the axis of Vzz. These counts move charge from anions to cations, so they compare only between sites with like neighbours, and to about 0.03 electron. A positive imbalance makes Vzz more positive, but uneven p orbitals, which aren't counted, often outweigh it.", "The gradient at Ir is less sure than the known error says.", "At Y1, Y2 and Ge, a coarser mesh of k-points may change the gradient by up to a quarter, or by 0.04 × 10²¹ V/m² where it is small."]}, "run_times": {"this_property": ["r²SCAN single point with electric field gradients (9 atoms, 2,299 k-points, spin-polarised): 2.4 min on 16 vCPUs (Intel Xeon).", "r²SCAN single point with electric field gradients on a coarser k-mesh as a check (9 atoms, 960 k-points, spin-polarised): 2.6 min on 4 vCPUs (Intel Xeon).", "r²SCAN single point (9 atoms, 588 k-points, spin-polarised): 67 s on 16 vCPUs (AMD EPYC).", "Together these used 67 vCPU-minutes."]}}